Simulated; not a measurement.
{"formula": "Sr4Pt9Al24", "space_group": "P-1", "property": "relaxed structure and formation energy", "method": {"name": "r²SCAN", "program": "dft", "known_error": "On alloys and other crystals with few anions or none in our tests, it missed measured formation enthalpies by 0.05 eV per atom and volumes by 1.5% on average. Its competing phases and elements may have used any of our builds. Put on one zero, their energies agreed within 0.13 meV per atom in nine of ten, but about one magnetic run in fifty ended in another state."}, "notes": ["A learned potential took the relaxation's first steps, and DFT finished it. No distortion of lower symmetry was looked for, except any that an order of spins or orbitals brings, so the crystal may be unstable against one.", "The values with spin–orbit coupling rest on a further run, with no atom moved. All the others leave it out.", "The hull is built from a list of measured and predicted phases of these elements, in the same method. Most of those were relaxed by a learned potential and then loosely by DFT, which in a few left the potential's cell as it was.", "In our tests the cohesive energies of 22 transition metals missed by 0.4 eV per atom on average, and a compound carries its elements' errors in proportion.", "The states at the Fermi level are averaged over about 0.1 eV.", "A label such as Sr1 counts that element's sites, in the structure's order.", "The formation energy is relative to fcc Sr (ferromagnetic in r²SCAN, unlike the real metal; the moments lower that metal by about 8 meV per Sr atom), fcc Pt and fcc Al.", "Our list of phases has no other structure of this formula, so none was compared."], "values": {"formation_energy_eV_per_atom": -0.857, "energy_above_hull_meV_per_atom": 0, "cohesive_energy_eV_per_atom": 4.76, "band_gap_eV": 0.0, "states_at_fermi_level_per_eV_per_atom": 0.3, "unenhanced_sommerfeld_coefficient_mJ_per_K2_per_mol_of_atoms": 0.71, "density_g_per_cm3": 6.96, "volume_Å3_per_atom": 17.75, "magnetic_order": "none", "formation_energy_with_spin_orbit_eV_per_atom": -0.855, "band_gap_with_spin_orbit_eV": 0.0, "states_at_fermi_level_with_spin_orbit_per_eV_per_atom": 0.3, "dimensions_of_bonding": 3, "is_polar": false, "nearest_neighbours_Å": {"Pt–Al": 2.52, "Sr–Al": 3.13}, "neighbours": {"Sr1 and Sr2": "11 Al at 3.13 to 3.31 Å and 3 Pt at 3.37 to 3.40 Å", "Pt1 and Pt4": "8 Al at 2.58 to 2.67 Å", "Pt2, Pt3 and Pt5": "8 Al at 2.52 to 2.76 Å and 2 Sr at 3.37 to 3.40 Å", "Al1 and Al8": "3 Pt at 2.58 to 2.59 Å, 5 Al at 2.76 to 2.87 Å and 3 Sr at 3.19 to 3.23 Å", "Al2, Al6 and Al11": "3 Pt at 2.52 to 2.58 Å, 5 Al at 2.81 to 2.98 Å and 2 Sr at 3.20 Å", "Al3 and Al4": "4 Pt at 2.54 to 2.71 Å, 6 Al at 2.89 to 2.95 Å and 1 Sr at 3.30 to 3.31 Å", "Al5, Al9 and Al10": "2 Pt at 2.61 to 2.67 Å, 6 Al at 2.63 to 2.98 Å and 2 Sr at 3.13 to 3.15 Å", "Al7": "3 Pt at 2.60 Å, 5 Al (1 at 2.69, 2 at 2.76 and 2 at 2.91 Å) and 2 Sr at 3.24 and 3.25 Å", "Al12": "4 Pt (1 at 2.54, 2 at 2.75 and 1 at 2.76 Å) and 6 Al (3 at 2.81, 2 at 2.95 and 1 at 2.96 Å)"}, "lowest_mixture_of_other_formulas": [{"formula": "Sr2Pt3Al8", "space_group": "P4_2/nmc", "share_of_atoms": 0.527, "formation_energy_eV_per_atom": -0.875, "structure_is_from": "OQMD"}, {"formula": "SrPt3Al9", "space_group": "R32", "share_of_atoms": 0.351, "formation_energy_eV_per_atom": -0.792, "structure_is_by_analogy": true}, {"formula": "PtAl2", "space_group": "Fm-3m", "share_of_atoms": 0.122, "formation_energy_eV_per_atom": -0.966, "structure_is_from": "the Materials Project"}], "energy_above_that_mixture_meV_per_atom": -1}, "structure": {"cell": {"a": 7.552, "b": 7.552, "c": 13.516, "alpha": 84.7, "beta": 79.25, "gamma": 60.13}, "sites": [["Sr", "2i", 0.0628, 0.3329, 0.806], ["Sr", "2i", 0.2678, 0.9992, 0.1941], ["Pt", "1a", 0, 0, 0], ["Pt", "2i", 0.1162, 0.0058, 0.6342], ["Pt", "2i", 0.2062, 0.3332, 0.3657], ["Pt", "2i", 0.3293, 0.3294, 0.0001], ["Pt", "2i", 0.4553, 0.3277, 0.6339], ["Al", "2i", 0.0211, 0.6666, 0.9508], ["Al", "2i", 0.1229, 0.6656, 0.6615], ["Al", "2i", 0.147, 0.3333, 0.5571], ["Al", "2i", 0.1845, 0.0016, 0.4429], ["Al", "2i", 0.1953, 0.8666, 0.8138], ["Al", "2i", 0.23, 0.657, 0.3407], ["Al", "2i", 0.3234, 0.6634, 0.0397], ["Al", "2i", 0.3497, 0.9956, 0.9509], ["Al", "2i", 0.3953, 0.4647, 0.815], ["Al", "2i", 0.4036, 0.3336, 0.1849], ["Al", "2i", 0.4466, 0.9916, 0.6612], ["Al", "2i", 0.4798, 0.6685, 0.5575]], "relaxed_in": "r²SCAN", "before_relaxation": {"source": "a guess, made by putting other elements into another crystal's structure, and relaxing or resizing it with learned potentials", "space_group": "P-1", "cell": {"a": 7.58, "b": 7.58, "c": 13.417, "alpha": 84.64, "beta": 79.19, "gamma": 60.21}, "sites": [["Sr", "2i", 0.0637, 0.332, 0.8069], ["Sr", "2i", 0.267, 0.9997, 0.1931], ["Pt", "1a", 0, 0, 0], ["Pt", "2i", 0.116, 0.006, 0.6341], ["Pt", "2i", 0.2043, 0.3337, 0.3659], ["Pt", "2i", 0.3281, 0.3281, 0.0001], ["Pt", "2i", 0.4557, 0.3262, 0.6339], ["Al", "2i", 0.0237, 0.6663, 0.9503], ["Al", "2i", 0.1253, 0.6652, 0.6618], ["Al", "2i", 0.147, 0.3328, 0.5581], ["Al", "2i", 0.1853, 0.0008, 0.4419], ["Al", "2i", 0.1958, 0.8662, 0.8141], ["Al", "2i", 0.2316, 0.6559, 0.339], ["Al", "2i", 0.3249, 0.6613, 0.0415], ["Al", "2i", 0.3503, 0.993, 0.9501], ["Al", "2i", 0.3966, 0.462, 0.8155], ["Al", "2i", 0.4007, 0.335, 0.1845], ["Al", "2i", 0.447, 0.989, 0.6622], ["Al", "2i", 0.4805, 0.6672, 0.5594]]}}, "notes_on_the_results": {"notes": ["The relaxed crystal is itself among the listed phases, one built by analogy with a form of Lu₄Pt₉Al₂₄.", "No moments survive from a start with parallel spins."]}, "run_times": {"relaxation_and_ground_state": ["The learned potential PET-MAD, first guess at the structure, which DFT may not use (37 atoms): 11 s on 4 vCPUs (Intel Xeon).", "r²SCAN single point, 4 runs (37 atoms): from 22 s (18 k-points, spin-polarised) to 41 s (75 k-points, spin-polarised, light settings) on 16 vCPUs (AMD EPYC), summing to 2.0 min.", "r²SCAN relaxation (37 atoms, 75 k-points, 5 steps): 33 s on 16 vCPUs (AMD EPYC).", "r²SCAN single point with band energies (37 atoms, 96 k-points, bands at 266 k-points): 79 s on 16 vCPUs (AMD EPYC).", "r²SCAN single point with density of states (37 atoms, 32 k-points, 256-point k-mesh for the density of states): 29 s on 16 vCPUs (AMD EPYC).", "r²SCAN+SOC single point with density of states (37 atoms, 32 k-points, 256-point k-mesh for the density of states): 3.5 min on 16 vCPUs (AMD EPYC).", "Together these used 2.1 vCPU-hours."]}}